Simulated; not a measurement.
{"series": "On surfaces of GaF₃, a metal atom takes 1 C₂H₅ in exchange for the surface's halide", "what_changes": "the face or the site", "about": "These values are gathered from the members' own records, and the series may have further members that aren't given here. A pair of members is compared in the methods that have both. The methods disagree on it if two put it in opposite orders, each by more than any stated margin, and it's otherwise too close to tell if one is within that margin. Signs are counted likewise. A percentage is null where the mean size is within the margin. Agreement between methods doesn't show that they're right.", "quantities": [{"quantity": "the energy to take up the last ligand from its acid, in eV", "methods_and_checks": ["A model of a step in thermal atomic layer etching. Materials and reagents are varied systematically, so this pair needn't be a known or workable etch. Each value is the energy of its equation's right side less the left, so a large positive one is a very unfavourable step. What isn't in square brackets is a gas. Each gas is the one written molecule, though some would condense or form dimers, as those of Al and Ga do strongly. Plane-wave PAW DFT, with no zero-point terms. Learned potentials proposed the structures, r²SCAN+rVV10 converged them, and any other method is a single point on those. RPBE has no dispersion term, so can put a state that dispersion binds, as it does a large adsorbed molecule, far too high. This sort missed our check against the temperatures at which chlorosilanes and TiCl₄ begin to etch fluoride powders, which tests only an order. Over 17 cases, the energy of an atom's whole removal from one flat face in r²SCAN+rVV10 put 28 of 38 like pairs (74%) in the measured order, where the mark was 75% and chance gives 50%. Those cases rest on seven slabs, and no other ligand or sort of surface was tested. With two or more ligands on the atom, one search alone can miss a far lower form. "], "members": [{"member": "GaF₃(01-12) at its fivefold site", "note": "[surface] + C₂H₆ → [Ga with 1 C₂H₅] + HF. By a learned potential, the surface with 1 C₂H₅ on its Ga atom and 1 F fewer is metastable by about 0.9 eV.", "r²SCAN+rVV10": 1.41, "HSE06-D3(BJ)": 1.38, "rev-vdW-DF2": 1.28, "RPBE": 1.79, "ωB97M-V": 1.37}, {"member": "GaF₃(01-12) at its sixfold site", "note": "[surface] + C₂H₆ → [Ga with 1 C₂H₅] + HF. By a learned potential, the surface with 1 C₂H₅ on its Ga atom and 1 F fewer is metastable by about 0.5 eV.", "r²SCAN+rVV10": 0.77, "HSE06-D3(BJ)": 0.7, "rev-vdW-DF2": 0.59, "RPBE": 0.98, "ωB97M-V": 0.7}, {"member": "GaF₃(01-12) with one added GaF₃ unit", "note": "[surface] + C₂H₆ → [Ga with 1 C₂H₅] + HF.", "r²SCAN+rVV10": 0.54, "HSE06-D3(BJ)": 0.42, "rev-vdW-DF2": 0.32, "RPBE": 0.45, "ωB97M-V": 0.46}, {"member": "amorphous GaF₃", "note": "[surface] + C₂H₆ → [Ga with 1 C₂H₅] + HF. Its own record lists a doubt.", "r²SCAN+rVV10": 0.37, "HSE06-D3(BJ)": 0.23, "rev-vdW-DF2": 0.18, "RPBE": 0.39, "ωB97M-V": 0.28}], "agreement": {"margin": 0.03, "all methods but RPBE": {"on_each_member's_sign": {"agree": 4, "disagree": 0}, "on_each_pair's_order": {"agree": 6, "disagree": 0}}, "all methods": {"on_each_member's_sign": {"agree": 4, "disagree": 0}, "on_each_pair's_order": {"agree": 6, "disagree": 0}}, "HSE06-D3(BJ) against r²SCAN+rVV10": {"on_each_member's_sign": {"agree": 4, "disagree": 0}, "on_each_pair's_order": {"agree": 6, "disagree": 0}, "mean_difference": -0.09, "mean_absolute_difference_as_percent_of_the_mean_size": 11.7, "mean_absolute_difference_in_changes_between_members_as_percent_of_their_mean_size": 11.3}, "rev-vdW-DF2 against r²SCAN+rVV10": {"on_each_member's_sign": {"agree": 4, "disagree": 0}, "on_each_pair's_order": {"agree": 6, "disagree": 0}, "mean_difference": -0.18, "mean_absolute_difference_as_percent_of_the_mean_size": 23.3, "mean_absolute_difference_in_changes_between_members_as_percent_of_their_mean_size": 8.4}, "ωB97M-V against r²SCAN+rVV10": {"on_each_member's_sign": {"agree": 4, "disagree": 0}, "on_each_pair's_order": {"agree": 6, "disagree": 0}, "mean_difference": -0.07, "mean_absolute_difference_as_percent_of_the_mean_size": 9.1, "mean_absolute_difference_in_changes_between_members_as_percent_of_their_mean_size": 4.8}, "RPBE against r²SCAN+rVV10": {"on_each_member's_sign": {"agree": 4, "disagree": 0}, "on_each_pair's_order": {"agree": 6, "disagree": 0}, "mean_difference": 0.13, "mean_absolute_difference_as_percent_of_the_mean_size": 22.7, "mean_absolute_difference_in_changes_between_members_as_percent_of_their_mean_size": 47.8}}}, {"quantity": "the energy for the atom to leave with its ligands, in eV", "methods_and_checks": ["A model of a step in thermal atomic layer etching. Materials and reagents are varied systematically, so this pair needn't be a known or workable etch. Each value is the energy of its equation's right side less the left, so a large positive one is a very unfavourable step. What isn't in square brackets is a gas. Each gas is the one written molecule, though some would condense or form dimers, as those of Al and Ga do strongly. Plane-wave PAW DFT, with no zero-point terms. Learned potentials proposed the structures, r²SCAN+rVV10 converged them, and any other method is a single point on those. RPBE has no dispersion term, so can put a state that dispersion binds, as it does a large adsorbed molecule, far too high. This sort missed our check against the temperatures at which chlorosilanes and TiCl₄ begin to etch fluoride powders, which tests only an order. Over 17 cases, the energy of an atom's whole removal from one flat face in r²SCAN+rVV10 put 28 of 38 like pairs (74%) in the measured order, where the mark was 75% and chance gives 50%. Those cases rest on seven slabs, and no other ligand or sort of surface was tested. With two or more ligands on the atom, one search alone can miss a far lower form. "], "members": [{"member": "GaF₃(01-12) at its fivefold site", "note": "[Ga with 1 C₂H₅] → [vacancy] + GaF₂(C₂H₅). By a learned potential, the surface with 1 C₂H₅ on its Ga atom and 1 F fewer is metastable by about 0.9 eV. In r²SCAN+rVV10 the vacancy can heal by 1.1 eV.", "r²SCAN+rVV10": 3.94, "HSE06-D3(BJ)": 3.35, "rev-vdW-DF2": 2.94, "RPBE": 1.05, "ωB97M-V": 3.71}, {"member": "GaF₃(01-12) at its sixfold site", "note": "[Ga with 1 C₂H₅] → [vacancy] + GaF₂(C₂H₅). By a learned potential, the surface with 1 C₂H₅ on its Ga atom and 1 F fewer is metastable by about 0.5 eV. In r²SCAN+rVV10 the vacancy can heal by 1.0 eV.", "r²SCAN+rVV10": 4.48, "HSE06-D3(BJ)": 3.91, "rev-vdW-DF2": 3.52, "RPBE": 1.63, "ωB97M-V": 4.22}, {"member": "GaF₃(01-12) with one added GaF₃ unit", "note": "[Ga with 1 C₂H₅] → [vacancy] + GaF₂(C₂H₅).", "r²SCAN+rVV10": 3.05, "HSE06-D3(BJ)": 2.56, "rev-vdW-DF2": 2.33, "RPBE": 1.04, "ωB97M-V": 2.88}, {"member": "amorphous GaF₃", "note": "[Ga with 1 C₂H₅] → [vacancy] + GaF₂(C₂H₅). In r²SCAN+rVV10 the vacancy can heal by 0.1 eV. Its own record lists a doubt.", "r²SCAN+rVV10": 3.32, "HSE06-D3(BJ)": 3.05, "rev-vdW-DF2": 2.76, "RPBE": 1.85, "ωB97M-V": 3.24}], "agreement": {"margin": 0.03, "all methods but RPBE": {"on_each_member's_sign": {"agree": 4, "disagree": 0}, "on_each_pair's_order": {"agree": 6, "disagree": 0}}, "all methods": {"on_each_member's_sign": {"agree": 4, "disagree": 0}, "on_each_pair's_order": {"agree": 3, "disagree": 2, "too_close_to_tell": 1}}, "HSE06-D3(BJ) against r²SCAN+rVV10": {"on_each_member's_sign": {"agree": 4, "disagree": 0}, "on_each_pair's_order": {"agree": 6, "disagree": 0}, "mean_difference": -0.48, "mean_absolute_difference_as_percent_of_the_mean_size": 13.0, "mean_absolute_difference_in_changes_between_members_as_percent_of_their_mean_size": 21.2}, "rev-vdW-DF2 against r²SCAN+rVV10": {"on_each_member's_sign": {"agree": 4, "disagree": 0}, "on_each_pair's_order": {"agree": 6, "disagree": 0}, "mean_difference": -0.81, "mean_absolute_difference_as_percent_of_the_mean_size": 21.9, "mean_absolute_difference_in_changes_between_members_as_percent_of_their_mean_size": 31.8}, "ωB97M-V against r²SCAN+rVV10": {"on_each_member's_sign": {"agree": 4, "disagree": 0}, "on_each_pair's_order": {"agree": 6, "disagree": 0}, "mean_difference": -0.185, "mean_absolute_difference_as_percent_of_the_mean_size": 5.0, "mean_absolute_difference_in_changes_between_members_as_percent_of_their_mean_size": 12.2}, "RPBE against r²SCAN+rVV10": {"on_each_member's_sign": {"agree": 4, "disagree": 0}, "on_each_pair's_order": {"agree": 3, "disagree": 2, "too_close_to_tell": 1}, "mean_difference": -2.3, "mean_absolute_difference_as_percent_of_the_mean_size": 62.3, "mean_absolute_difference_in_changes_between_members_as_percent_of_their_mean_size": 103.9}}}, {"quantity": "the energy of the whole removal from this site, in eV", "methods_and_checks": ["A model of a step in thermal atomic layer etching. Materials and reagents are varied systematically, so this pair needn't be a known or workable etch. Each value is the energy of its equation's right side less the left, so a large positive one is a very unfavourable step. What isn't in square brackets is a gas. Each gas is the one written molecule, though some would condense or form dimers, as those of Al and Ga do strongly. Plane-wave PAW DFT, with no zero-point terms. Learned potentials proposed the structures, r²SCAN+rVV10 converged them, and any other method is a single point on those. RPBE has no dispersion term, so can put a state that dispersion binds, as it does a large adsorbed molecule, far too high. This sort missed our check against the temperatures at which chlorosilanes and TiCl₄ begin to etch fluoride powders, which tests only an order. Over 17 cases, the energy of an atom's whole removal from one flat face in r²SCAN+rVV10 put 28 of 38 like pairs (74%) in the measured order, where the mark was 75% and chance gives 50%. Those cases rest on seven slabs, and no other ligand or sort of surface was tested. With two or more ligands on the atom, one search alone can miss a far lower form. "], "members": [{"member": "GaF₃(01-12) at its fivefold site", "note": "[surface] + C₂H₆ → [vacancy] + GaF₂(C₂H₅) + HF. In r²SCAN+rVV10 the vacancy can heal by 1.1 eV.", "r²SCAN+rVV10": 5.35, "HSE06-D3(BJ)": 4.73, "rev-vdW-DF2": 4.23, "RPBE": 2.83, "ωB97M-V": 5.08}, {"member": "GaF₃(01-12) at its sixfold site", "note": "[surface] + C₂H₆ → [vacancy] + GaF₂(C₂H₅) + HF. In r²SCAN+rVV10 the vacancy can heal by 1.0 eV.", "r²SCAN+rVV10": 5.26, "HSE06-D3(BJ)": 4.61, "rev-vdW-DF2": 4.12, "RPBE": 2.61, "ωB97M-V": 4.92}, {"member": "GaF₃(01-12) with one added GaF₃ unit", "note": "[surface] + C₂H₆ → [vacancy] + GaF₂(C₂H₅) + HF.", "r²SCAN+rVV10": 3.59, "HSE06-D3(BJ)": 2.99, "rev-vdW-DF2": 2.65, "RPBE": 1.5, "ωB97M-V": 3.33}, {"member": "amorphous GaF₃", "note": "[surface] + C₂H₆ → [vacancy] + GaF₂(C₂H₅) + HF. In r²SCAN+rVV10 the vacancy can heal by 0.1 eV. Its own record lists a doubt.", "r²SCAN+rVV10": 3.69, "HSE06-D3(BJ)": 3.28, "rev-vdW-DF2": 2.95, "RPBE": 2.24, "ωB97M-V": 3.52}], "agreement": {"margin": 0.03, "all methods but RPBE": {"on_each_member's_sign": {"agree": 4, "disagree": 0}, "on_each_pair's_order": {"agree": 6, "disagree": 0}}, "all methods": {"on_each_member's_sign": {"agree": 4, "disagree": 0}, "on_each_pair's_order": {"agree": 6, "disagree": 0}}, "HSE06-D3(BJ) against r²SCAN+rVV10": {"on_each_member's_sign": {"agree": 4, "disagree": 0}, "on_each_pair's_order": {"agree": 6, "disagree": 0}, "mean_difference": -0.57, "mean_absolute_difference_as_percent_of_the_mean_size": 12.7, "mean_absolute_difference_in_changes_between_members_as_percent_of_their_mean_size": 10.8}, "rev-vdW-DF2 against r²SCAN+rVV10": {"on_each_member's_sign": {"agree": 4, "disagree": 0}, "on_each_pair's_order": {"agree": 6, "disagree": 0}, "mean_difference": -0.985, "mean_absolute_difference_as_percent_of_the_mean_size": 22.0, "mean_absolute_difference_in_changes_between_members_as_percent_of_their_mean_size": 20.1}, "ωB97M-V against r²SCAN+rVV10": {"on_each_member's_sign": {"agree": 4, "disagree": 0}, "on_each_pair's_order": {"agree": 6, "disagree": 0}, "mean_difference": -0.26, "mean_absolute_difference_as_percent_of_the_mean_size": 5.8, "mean_absolute_difference_in_changes_between_members_as_percent_of_their_mean_size": 7.6}, "RPBE against r²SCAN+rVV10": {"on_each_member's_sign": {"agree": 4, "disagree": 0}, "on_each_pair's_order": {"agree": 6, "disagree": 0}, "mean_difference": -2.18, "mean_absolute_difference_as_percent_of_the_mean_size": 48.7, "mean_absolute_difference_in_changes_between_members_as_percent_of_their_mean_size": 58.8}}}, {"quantity": "the energy to take up the last ligand from another reagent, in eV", "methods_and_checks": ["A model of a step in thermal atomic layer etching. Materials and reagents are varied systematically, so this pair needn't be a known or workable etch. Each value is the energy of its equation's right side less the left, so a large positive one is a very unfavourable step. What isn't in square brackets is a gas. Each gas is the one written molecule, though some would condense or form dimers, as those of Al and Ga do strongly. Plane-wave PAW DFT, with no zero-point terms. Learned potentials proposed the structures, r²SCAN+rVV10 converged them, and any other method is a single point on those. RPBE has no dispersion term, so can put a state that dispersion binds, as it does a large adsorbed molecule, far too high. This sort missed our check against the temperatures at which chlorosilanes and TiCl₄ begin to etch fluoride powders, which tests only an order. Over 17 cases, the energy of an atom's whole removal from one flat face in r²SCAN+rVV10 put 28 of 38 like pairs (74%) in the measured order, where the mark was 75% and chance gives 50%. Those cases rest on seven slabs, and no other ligand or sort of surface was tested. With two or more ligands on the atom, one search alone can miss a far lower form. "], "members": [{"member": "GaF₃(01-12) at its fivefold site", "note": "[surface] + Zn(C₂H₅)₂ → [Ga with 1 C₂H₅] + ZnF(C₂H₅). By a learned potential, the surface with 1 C₂H₅ on its Ga atom and 1 F fewer is metastable by about 0.9 eV.", "r²SCAN+rVV10": 0.09, "HSE06-D3(BJ)": 0.16, "rev-vdW-DF2": 0.01, "RPBE": 0.5, "ωB97M-V": 0.1}, {"member": "GaF₃(01-12) at its sixfold site", "note": "[surface] + Zn(C₂H₅)₂ → [Ga with 1 C₂H₅] + ZnF(C₂H₅). By a learned potential, the surface with 1 C₂H₅ on its Ga atom and 1 F fewer is metastable by about 0.5 eV.", "r²SCAN+rVV10": -0.54, "HSE06-D3(BJ)": -0.52, "rev-vdW-DF2": -0.67, "RPBE": -0.3, "ωB97M-V": -0.56}, {"member": "GaF₃(01-12) with one added GaF₃ unit", "note": "[surface] + Zn(C₂H₅)₂ → [Ga with 1 C₂H₅] + ZnF(C₂H₅).", "r²SCAN+rVV10": -0.78, "HSE06-D3(BJ)": -0.79, "rev-vdW-DF2": -0.95, "RPBE": -0.83, "ωB97M-V": -0.81}, {"member": "amorphous GaF₃", "note": "[surface] + Zn(C₂H₅)₂ → [Ga with 1 C₂H₅] + ZnF(C₂H₅). Its own record lists a doubt.", "r²SCAN+rVV10": -0.95, "HSE06-D3(BJ)": -0.99, "rev-vdW-DF2": -1.08, "RPBE": -0.89, "ωB97M-V": -0.99}], "agreement": {"margin": 0.03, "all methods but RPBE": {"on_each_member's_sign": {"agree": 3, "disagree": 0, "too_close_to_tell": 1}, "on_each_pair's_order": {"agree": 6, "disagree": 0}}, "all methods": {"on_each_member's_sign": {"agree": 3, "disagree": 0, "too_close_to_tell": 1}, "on_each_pair's_order": {"agree": 6, "disagree": 0}}, "HSE06-D3(BJ) against r²SCAN+rVV10": {"on_each_member's_sign": {"agree": 4, "disagree": 0}, "on_each_pair's_order": {"agree": 6, "disagree": 0}, "mean_difference": 0.01, "mean_absolute_difference_as_percent_of_the_mean_size": 5.9, "mean_absolute_difference_in_changes_between_members_as_percent_of_their_mean_size": 10.7}, "rev-vdW-DF2 against r²SCAN+rVV10": {"on_each_member's_sign": {"agree": 3, "disagree": 0, "too_close_to_tell": 1}, "on_each_pair's_order": {"agree": 6, "disagree": 0}, "mean_difference": -0.128, "mean_absolute_difference_as_percent_of_the_mean_size": 21.6, "mean_absolute_difference_in_changes_between_members_as_percent_of_their_mean_size": 8.0}, "ωB97M-V against r²SCAN+rVV10": {"on_each_member's_sign": {"agree": 4, "disagree": 0}, "on_each_pair's_order": {"agree": 6, "disagree": 0}, "mean_difference": -0.02, "mean_absolute_difference_as_percent_of_the_mean_size": 4.2, "mean_absolute_difference_in_changes_between_members_as_percent_of_their_mean_size": 4.8}, "RPBE against r²SCAN+rVV10": {"on_each_member's_sign": {"agree": 4, "disagree": 0}, "on_each_pair's_order": {"agree": 6, "disagree": 0}, "mean_difference": 0.165, "mean_absolute_difference_as_percent_of_the_mean_size": 32.2, "mean_absolute_difference_in_changes_between_members_as_percent_of_their_mean_size": 46.4}}}, {"quantity": "the energy of the whole removal from this site by that reagent, in eV", "methods_and_checks": ["A model of a step in thermal atomic layer etching. Materials and reagents are varied systematically, so this pair needn't be a known or workable etch. Each value is the energy of its equation's right side less the left, so a large positive one is a very unfavourable step. What isn't in square brackets is a gas. Each gas is the one written molecule, though some would condense or form dimers, as those of Al and Ga do strongly. Plane-wave PAW DFT, with no zero-point terms. Learned potentials proposed the structures, r²SCAN+rVV10 converged them, and any other method is a single point on those. RPBE has no dispersion term, so can put a state that dispersion binds, as it does a large adsorbed molecule, far too high. This sort missed our check against the temperatures at which chlorosilanes and TiCl₄ begin to etch fluoride powders, which tests only an order. Over 17 cases, the energy of an atom's whole removal from one flat face in r²SCAN+rVV10 put 28 of 38 like pairs (74%) in the measured order, where the mark was 75% and chance gives 50%. Those cases rest on seven slabs, and no other ligand or sort of surface was tested. With two or more ligands on the atom, one search alone can miss a far lower form. "], "members": [{"member": "GaF₃(01-12) at its fivefold site", "note": "[surface] + Zn(C₂H₅)₂ → [vacancy] + GaF₂(C₂H₅) + ZnF(C₂H₅). In r²SCAN+rVV10 the vacancy can heal by 1.1 eV.", "r²SCAN+rVV10": 4.03, "HSE06-D3(BJ)": 3.52, "rev-vdW-DF2": 2.96, "RPBE": 1.55, "ωB97M-V": 3.82}, {"member": "GaF₃(01-12) at its sixfold site", "note": "[surface] + Zn(C₂H₅)₂ → [vacancy] + GaF₂(C₂H₅) + ZnF(C₂H₅). In r²SCAN+rVV10 the vacancy can heal by 1.0 eV.", "r²SCAN+rVV10": 3.94, "HSE06-D3(BJ)": 3.39, "rev-vdW-DF2": 2.85, "RPBE": 1.33, "ωB97M-V": 3.66}, {"member": "GaF₃(01-12) with one added GaF₃ unit", "note": "[surface] + Zn(C₂H₅)₂ → [vacancy] + GaF₂(C₂H₅) + ZnF(C₂H₅).", "r²SCAN+rVV10": 2.27, "HSE06-D3(BJ)": 1.77, "rev-vdW-DF2": 1.38, "RPBE": 0.22, "ωB97M-V": 2.07}, {"member": "amorphous GaF₃", "note": "[surface] + Zn(C₂H₅)₂ → [vacancy] + GaF₂(C₂H₅) + ZnF(C₂H₅). In r²SCAN+rVV10 the vacancy can heal by 0.1 eV. Its own record lists a doubt.", "r²SCAN+rVV10": 2.38, "HSE06-D3(BJ)": 2.06, "rev-vdW-DF2": 1.68, "RPBE": 0.96, "ωB97M-V": 2.25}], "agreement": {"margin": 0.03, "all methods but RPBE": {"on_each_member's_sign": {"agree": 4, "disagree": 0}, "on_each_pair's_order": {"agree": 6, "disagree": 0}}, "all methods": {"on_each_member's_sign": {"agree": 4, "disagree": 0}, "on_each_pair's_order": {"agree": 6, "disagree": 0}}, "HSE06-D3(BJ) against r²SCAN+rVV10": {"on_each_member's_sign": {"agree": 4, "disagree": 0}, "on_each_pair's_order": {"agree": 6, "disagree": 0}, "mean_difference": -0.47, "mean_absolute_difference_as_percent_of_the_mean_size": 14.9, "mean_absolute_difference_in_changes_between_members_as_percent_of_their_mean_size": 10.2}, "rev-vdW-DF2 against r²SCAN+rVV10": {"on_each_member's_sign": {"agree": 4, "disagree": 0}, "on_each_pair's_order": {"agree": 6, "disagree": 0}, "mean_difference": -0.938, "mean_absolute_difference_as_percent_of_the_mean_size": 29.7, "mean_absolute_difference_in_changes_between_members_as_percent_of_their_mean_size": 19.7}, "ωB97M-V against r²SCAN+rVV10": {"on_each_member's_sign": {"agree": 4, "disagree": 0}, "on_each_pair's_order": {"agree": 6, "disagree": 0}, "mean_difference": -0.205, "mean_absolute_difference_as_percent_of_the_mean_size": 6.5, "mean_absolute_difference_in_changes_between_members_as_percent_of_their_mean_size": 6.7}, "RPBE against r²SCAN+rVV10": {"on_each_member's_sign": {"agree": 4, "disagree": 0}, "on_each_pair's_order": {"agree": 6, "disagree": 0}, "mean_difference": -2.14, "mean_absolute_difference_as_percent_of_the_mean_size": 67.8, "mean_absolute_difference_in_changes_between_members_as_percent_of_their_mean_size": 58.5}}}]}